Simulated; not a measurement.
{"property": "capture of carriers at a defect's level", "host": "β-Si₃N₄", "formula": "Si3N4", "space_group": "P6_3/m", "defect": "a vacancy of Si next to an interstitial O", "symbol": "v_Si–O_i", "level": "(+2/+1)", "method": "Every value is calculated by DFT, and not measured, in our plane-wave PAW DFT code. Each is under its method's name: the screened hybrid HSE06; DD-r²SCAN, which is r²SCAN with a share of 1/ε∞ = 0.248 of unscreened exact exchange; the middle-range hybrid HISS; or plain r²SCAN, whose gap is too narrow. The cell has 168 sites, on r²SCAN's lattice, with one mean-value k-point and smooth cutoffs centred on 510 eV (HSE06 and HISS) and 540 eV (DD-r²SCAN and r²SCAN). Each charge's start came from a search of many sites, shapes and spins in r²SCAN and HSE06, on an earlier build. HSE06 relaxed those starts. To find two states that a downhill path joins, one charge's structure is then given the other charge and relaxed. Each method relaxed both states at those spins, and followed each along the line through the minima, with closed shells kept unpolarised. Lower electronic states were searched for at both minima's structures, and not at the other points. The points take a looser SCF tolerance than the default, which moved a test's energy by under 0.2 meV. Where the carrier leaves its orbital on the defect, the difference of the two curves is extended as a straight line. Levels have Kumagai and Oba's correction (Phys. Rev. B 89, 195205), and count from that method's own band edges. The ions beyond the cell are added, as a second vibration that a point charge displaces, to the relaxation energies, Huang–Rhys factors, light, barriers and cross-sections. Cross-sections follow Alkauskas, Yan and Van de Walle (Phys. Rev. B 90, 075202), on each method's anharmonic curves. All take HSE06's electron–phonon coupling with the bands within 26 meV of the edge, uncorrected for the cell's charge, and a point charge's Sommerfeld factor at HSE06's harmonic mean mass. That analysis is by our own code. There is no spin–orbit coupling, dispersion term, vibrational entropy or narrowing of the gap by vibrations.", "lab_check": {"result": "This kind missed most of the marks that were set before it was compared with measurements. Only its levels passed. The figures are HSE06's, mostly for Si, Ge and GaN, and no gate oxide or silicon nitride was checked.", "levels": "Passed in HSE06 and DD-r²SCAN, and missed in the other two. 55 of 57 were found, and missed by 0.13 eV on average (10% of the gap), and by up to 0.67. DD-r²SCAN's missed by 0.13, HISS's by 0.18 and r²SCAN's by 0.28. Differences within a host missed by 0.14 eV, which is 90% of their mean size, though those over 0.2 eV had the right sign in 93% of pairs. The only three in oxides (Ga₂O₃ and ZnO) were all about 0.4 eV too shallow (34 to 71% of their depth). HSE06's gaps of GaN and AlN are 8% too narrow, and the other hybrids' 5 to 16% too wide. Oxides' gaps may be further off.", "relaxation_energies": "Missed. 20 were too large by 0.17 eV on average (53% of the measured mean), as an offset and not a factor, and the other hybrids' were larger still. In GaN about 0.07 eV of that comes from how the measured ones are defined. Changes within a host were good to 28%, and those over 0.1 eV had the right sign in 96% of pairs. Ten phonon energies were 37% too low, largely as they leave out the ions beyond the cell.", "light": "Missed. All 16 energies were too low, by 0.45 eV on average (17%; DD-r²SCAN's missed by 12% and HISS's by 11%) and by up to 1.3 in ZnO, though changes over 0.2 eV within a host all had the right sign. Ten widths in GaN were within 11% on average, but their order was unreliable.", "cross_sections": "Missed badly. 30 of 44 got a value. The 16 that release under three times their relaxation energy were off by a median factor of 10, and by up to 10⁵. The other 14 were off by a median factor of about 6,000, and by up to 10¹⁰ or more, nearly all too low, as were all 7 at attractive centres.", "barriers": "Missed. The cross-sections' own had a value for only 11, which missed by 0.02 eV on average, or as much as their size. Of the 16 classical barriers on the curves, 8 were under 0.1 eV, and the rest were 0.12 to 2.3 eV. So a high barrier or a small cross-section here doesn't show that the real capture is slow."}, "known_error": "A random sample, of 69 levels of 25 defects, was repeated in HSE06 in a cell about twice as large, at one k-point. In gaps over 2 eV the levels moved by 0.3% of the gap on average, the relaxation energies by 1.5% of their mean and the barriers by 5% of theirs. In narrower gaps those were 1.3%, 7% and 27%, the last mostly in a few cases. Cross-sections typically moved under twofold, but at worst by over 10⁵ (in Ge). By the later, fuller set of those repeats, about one in nine distances between the minima, and one in seven Huang–Rhys factors, moved by 10% or more. Searching 26 crossings in all coordinates changed their barriers by about 20% of their mean, and lowered 5 by over 0.1 eV. In a small cell, VASP's HSE06 repeated 172 sums of the two relaxation energies to 0.3% of their mean in the wider gaps, and to 0.5% in the narrower. In one more it ended in another electronic state, and was 55% higher. A barrier that rests on an extended curve is rough. Searching 61 defects again, with three times the random moves, found a lower state at 7 of their 183 stable charges (4%).", "definitions": "Q is the mass-weighted distance along the straight line from the higher charge's minimum (x = 0) to the lower's (x = 1). A charge's relaxation energy is its energy at the other's structure above its own minimum. Its phonon energy is from the cell's curvature along Q about that minimum, and its Huang–Rhys factor counts the phonons in its relaxation. A barrier on the curves is the least classical energy at which the two states meet, with the carrier at its band's edge. Tunnelling or a crossing off the line can make a real activation energy far lower, and a repulsive centre's field adds to it. Marcus's is (released − λ)²/4λ, for the mean relaxation energy λ, where the two are within twofold. A capture is inverted if it releases more than the final charge's relaxation energy. Light's energies are vertical ones, between the level and that band's edge. They're given where they lie in the gap and both charges keep the carrier on the defect, and don't show that it glows. A width is at half height, for a Gaussian. It takes one vibration along the line for all those in the cell, and so is narrower than they would give wherever soft and stiff ones both take part. A cross-section is for direct capture by many phonons alone, into one final structure, and is the coefficient over √(3kT/m), with the density-of-states mass. It leaves out capture through excited or hydrogen-like states, other vibrations, Auger capture and light, so a real one can be far larger. The carrier is taken to be in its band, though many oxides trap holes by themselves. A host's atom between the sites, with an empty site beside it, has sometimes just swung aside by about 1 Å, with its bonds whole. A small v is a vacancy.", "notes_with_values_in_HSE06_unless_they_name_another_method": ["Some of these results are doubtful; see the notes after them."], "band_gap_eV": {"HSE06": 5.77, "DD-r²SCAN": 6.95, "HISS": 6.62, "r²SCAN": 4.99}, "level_above_valence_band_eV": {"HSE06": 1.64, "DD-r²SCAN": 2.15, "HISS": 2.22, "r²SCAN": 0.88}, "distance_between_the_minima_u½Å": {"HSE06": 4.14, "DD-r²SCAN": 3.9, "HISS": 3.89, "r²SCAN": 4.05}, "longest_move_of_an_atom_Å": {"HSE06": 0.53, "DD-r²SCAN": 0.5, "HISS": 0.51, "r²SCAN": 0.51}, "part_of_each_relaxation_energy_from_ions_beyond_the_cell_eV": 0.21, "states": [{"charge": 2, "net_spin_μB": 0, "structure_in_HSE06": "One N lies 0.96 Å from a 4-fold site of Si, with 1 O at 1.42 Å and 2 N at 1.43 to 1.46 Å. One O lies 0.72 Å from a 4-fold site of Si, with 2 N at 1.40 to 1.42 Å. A 3-fold site of N is empty, 2.65 Å from the N and 1.79 Å from the O. Those two atoms are 1.42 Å apart.", "relaxation_energy_eV": {"HSE06": 1.85, "DD-r²SCAN": 1.92, "HISS": 2.03, "r²SCAN": 1.57}, "phonon_energy_meV": {"HSE06": 28, "DD-r²SCAN": 30, "HISS": 30, "r²SCAN": 28}, "Huang_Rhys_factor": {"HSE06": 60.0, "DD-r²SCAN": 59.0, "HISS": 62.0, "r²SCAN": 51.0}}, {"charge": 1, "net_spin_μB": 1, "structure_in_HSE06": "One N lies 0.99 Å from a 4-fold site of Si, with 1 O at 1.42 Å and 2 N at 1.43 to 1.45 Å. One O lies 0.72 Å from a 4-fold site of Si, with 2 N at 1.40 to 1.42 Å. A 3-fold site of N is empty, 2.68 Å from the N and 1.84 Å from the O. Those two atoms are 1.42 Å apart.", "relaxation_energy_eV": {"HSE06": 2.26, "DD-r²SCAN": 2.25, "HISS": 2.26, "r²SCAN": 2.19}, "phonon_energy_meV": {"HSE06": 36, "DD-r²SCAN": 38, "HISS": 38, "r²SCAN": 35}, "Huang_Rhys_factor": {"HSE06": 58.0, "DD-r²SCAN": 55.0, "HISS": 55.0, "r²SCAN": 58.0}}], "electron_capture": {"reaction": "v_Si–O_i(+2) + e⁻ → v_Si–O_i(+1)", "centre": "attractive", "energy_released_eV": {"HSE06": 4.13, "DD-r²SCAN": 4.8, "HISS": 4.4, "r²SCAN": 4.11}, "barrier_rests_on_an_extended_curve_in": "HSE06, DD-r²SCAN, HISS and r²SCAN", "barrier_on_the_curves_eV": {"HSE06": "0.4 to 0.6, by where the extension begins"}, "Marcus's_barrier_eV": {"HSE06": 0.53, "DD-r²SCAN": 0.88, "HISS": 0.59, "r²SCAN": 0.66}, "emitted_light_eV": {"HSE06": 1.87, "DD-r²SCAN": 2.55, "HISS": 2.14, "r²SCAN": 1.91}, "its_width_at_0_K_eV": {"HSE06": 0.6, "DD-r²SCAN": 0.66, "HISS": 0.64, "r²SCAN": 0.63}, "absorbed_light_that_frees_the_carrier_eV": {"DD-r²SCAN": 6.72, "HISS": 6.44}, "doubts_on_the_cross_section": "An attractive centre often captures much faster through its hydrogen-like states.", "direct_multiphonon_cross_section_at_300_K_cm²": {"DD-r²SCAN": 1.4e-22, "HISS": 1.3e-20, "r²SCAN": 2.2e-19}, "its_range_among_the_hybrids_in_decades": 2.0, "in_HSE06": {"coupling_eV_per_u½Å": 0.008, "coupling_taken_at": "v_Si–O_i(+1)", "Sommerfeld_factor_at_300_K": 29.0}}, "hole_capture": {"reaction": "v_Si–O_i(+1) + h⁺ → v_Si–O_i(+2)", "centre": "repulsive", "energy_released_eV": {"HSE06": 1.64, "DD-r²SCAN": 2.15, "HISS": 2.22, "r²SCAN": 0.88}, "barrier_on_the_curves_eV": {"HSE06": 0.01, "DD-r²SCAN": 0.01, "HISS": 0.01}, "Marcus's_barrier_eV": {"HSE06": 0.02, "DD-r²SCAN": 0.0, "HISS": 0.0, "r²SCAN": 0.13}, "emitted_light_eV": {"DD-r²SCAN": 0.23, "HISS": 0.19}, "absorbed_light_that_frees_the_carrier_eV": {"HSE06": 3.9, "DD-r²SCAN": 4.4, "HISS": 4.48, "r²SCAN": 3.07}, "doubts_on_the_cross_section": "The coupling along the line is very weak, as it is where symmetry forbids it, so other vibrations, or a band just past the edge, may carry the capture.", "direct_multiphonon_cross_section_at_300_K_cm²": {"HSE06": 6.8e-20, "DD-r²SCAN": 6.1e-20, "HISS": 6.4e-20, "r²SCAN": 1.1e-21}, "its_range_among_the_hybrids_in_decades": 0.0, "in_HSE06": {"coupling_eV_per_u½Å": 0.0038, "coupling_taken_at": "v_Si–O_i(+2)", "Sommerfeld_factor_at_300_K": 0.00019, "coefficient_at_300_K_cm³_per_s": 7.8e-13, "cross_section_cm²": {"150 K": 5.5e-21, "450 K": 2e-19}, "its_activation_energy_near_300_K_eV": 0.08}}, "agreement_between_methods": {"the_level_lies": {"in the gap's lower half": "HSE06, DD-r²SCAN, HISS and r²SCAN"}, "the_lower_barrier_on_the_curves_is": {"the hole's": "DD-r²SCAN, HISS and r²SCAN"}, "the_electron's_capture_is": {"inverted": "HSE06, DD-r²SCAN, HISS and r²SCAN"}, "the_hole's_capture_is": {"not inverted": "HSE06 and r²SCAN", "inverted": "DD-r²SCAN and HISS"}, "range_of_λ_among_the_hybrids_as_percent_of_its_mean": 5}, "atoms_in_HSE06": {"orbital_that_takes_the_carrier": "By Löwdin's projections at x = 0.4 and one k-point, which can make like atoms differ, it has 34% on Si1 (mostly p), 27% on Si2 (mostly p) and 7% on N6 (mostly p), and 4% on the half of the atoms that is furthest from the defect.", "bonds_and_near_distances_that_change_most_Å_from_+2_to_+1": ["Si1–Si2 4.14 → 3.20", "N5–Si2 1.645 → 1.698", "Si1–N10 1.657 → 1.707", "Si1–N9 1.656 → 1.704", "Si1–N6 1.656 → 1.701", "N8–Si2 1.660 → 1.698", "N7–Si2 1.662 → 1.700"], "columns": "atom | place at x = 0, in Å from the defect's middle | move to x = 1, in Å | moments at x = 0 and 1, in μB | Bader charges likewise", "nearest_atoms": ["O1 | -0.42 -0.17 0.42 | 0.01 -0.05 0.02 | 0.00 0.03 | -0.46 -0.47", "N1 | 0.16 -1.24 -0.32 | 0.01 -0.03 0.00 | 0.00 0.01 | 0.13 0.13", "N2 | -0.92 -0.77 1.58 | 0.01 -0.05 0.02 | 0.00 0.01 | -1.39 -1.39", "N3 | -0.50 -1.15 -1.58 | 0.00 0.01 0.00 | 0.00 0.00 | -1.54 -1.55", "N4 | 1.59 -0.99 -0.25 | 0.00 0.00 0.00 | 0.00 0.01 | -1.55 -1.55", "Si1 | 2.44 2.36 -0.10 | -0.49 -0.19 0.00 | 0.00 0.30 | 3.10 2.68", "Si2 | -1.67 2.82 -0.09 | 0.45 -0.26 -0.01 | 0.00 0.26 | 3.09 2.76", "N5 | -2.62 1.48 -0.09 | 0.10 -0.02 0.00 | 0.00 0.02 | -2.36 -2.36", "N6 | 1.70 3.84 -0.10 | -0.01 0.01 0.00 | 0.00 0.08 | -2.37 -2.38", "N7 | -1.20 3.44 -1.56 | 0.05 -0.02 0.00 | 0.00 0.04 | -2.38 -2.38", "N8 | -1.20 3.44 1.37 | 0.05 -0.02 -0.01 | 0.00 0.04 | -2.39 -2.38", "N9 | 2.76 1.68 1.37 | -0.09 -0.03 -0.03 | 0.00 0.03 | -2.38 -2.38", "N10 | 2.79 1.68 -1.57 | -0.09 -0.03 0.03 | 0.00 0.03 | -2.38 -2.38"]}, "curves_in_HSE06": {"columns": "x | Q in u½Å | the cell's energy in eV above its own minimum, of v_Si–O_i(+2) | of v_Si–O_i(+1). Brackets mark a point that the curve leaves out, as one charge's electrons are changing their state there or before it, and a dash one that wasn't obtained.", "points": ["-1.19 | -4.92 | 2.621 | –", "-0.90 | -3.72 | 1.424 | –", "-0.60 | -2.50 | 0.615 | –", "-0.29 | -1.22 | 0.141 | (2.194)", "0.00 | 0.00 | 0.000 | 2.050", "0.20 | 0.83 | 0.064 | 1.423", "0.40 | 1.65 | 0.260 | 0.853", "0.60 | 2.48 | 0.593 | 0.401", "0.80 | 3.31 | 1.061 | 0.105", "1.00 | 4.14 | 1.640 | 0.000", "1.23 | 5.10 | 2.379 | 0.151", "1.46 | 6.06 | (3.041) | 0.572", "1.77 | 7.32 | – | 1.213", "2.26 | 9.35 | – | 4.338"]}, "host_crystal": {"primitive_cell_Å": ["0.0000 0.0000 -2.9061", "3.8027 -6.5865 0.0000", "-7.6055 0.0000 0.0000"], "supercell_matrix": [[0, 2, 1], [0, 1, -1], [-4, -1, 0]], "nearest_image_Å": 13.2, "means_over_directions_in_r²SCAN": {"optical_permittivity": 4.02, "static_permittivity": 7.75, "mean_longitudinal_optical_phonon_meV": 130}, "masses_of_one_band_and_valley_in_HSE06": {"electron": {"density_of_states": 0.71, "harmonic_mean": 0.47}, "hole": {"density_of_states": 1.0, "harmonic_mean": 0.96}}}, "notes_on_the_results": {"notes_with_values_in_HSE06_unless_they_name_another_method": ["The search for starts, in HSE06 or r²SCAN, met a state well under its own lowest v_Si–O_i(+2), at this charge or another, in which the host had rearranged further or another defect had formed. That state wasn't taken as a start.", "This v_Si–O_i(+1) lies 0.08 eV above the lowest that was found at that charge, and so is metastable. The level between the two charges' lowest states is at 1.56 eV from the valence band's edge.", "v_Si–O_i(+1) is never the lowest charge (a negative U), by at least 0.64 eV: +2 and 0 are equal at 0.92 eV from the valence band's edge.", "The search for starts, in HSE06 or r²SCAN, met a state well under its own lowest v_Si–O_i(+1), at this charge or another, in which the host had rearranged further or another defect had formed. That state wasn't taken as a start."]}, "run_times": ["HSE06 relaxation and search for lower electronic states in our DFT code, 3 runs (168 atoms): 22 to 29 s each on one H100.", "HSE06 in our DFT code: both charges' relaxations, the points of both curves, and the searches for lower electronic states (168 atoms): 165 s on one H100.", "HSE06 relaxation of the perfect supercell, and band edges in the primitive cell, in our DFT code (168 atoms): 12 s on one H200.", "HSE06 electron–phonon couplings with the band edges in our DFT code (168 atoms): 104 s on one H100.", "DD-r²SCAN in our DFT code: both charges' relaxations, the points of both curves, and the searches for lower electronic states (168 atoms): 170 s on one H100.", "DD-r²SCAN relaxation of the perfect supercell, and band edges in the primitive cell, in our DFT code (168 atoms): 16 s on one H200.", "HISS in our DFT code: both charges' relaxations, the points of both curves, and the searches for lower electronic states (168 atoms): 166 s on one H100.", "HISS relaxation of the perfect supercell, and band edges in the primitive cell, in our DFT code (168 atoms): 27 s on one H200.", "r²SCAN in our DFT code: both charges' relaxations, the points of both curves, and the searches for lower electronic states (168 atoms): 604 s on 32 vCPUs (AMD EPYC 9755).", "r²SCAN relaxation of the perfect supercell, and band edges in the primitive cell, in our DFT code (168 atoms): 9 s on 32 vCPUs (AMD EPYC)."]}